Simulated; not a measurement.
{"formula": "KZr(HPO4)(PO4)", "space_group": "P2/c", "property": "point defect", "of": {"defect": "F on O's site", "site": ["O", "4g", 0.2548, 0.2913, 0.2142]}, "method": {"name": "HSE06 supercell at one k-point, with the atoms held where r²SCAN left them after a search in PBEsol, and corrected for its size", "program": "VASP 6.6.1, with our DFT code for the band gap and the permittivities, and pydefect 0.10.1 for the correction"}, "notes": ["Only the nearest neighbours are listed, so longer bonds may be left out.", "The remaining notes are on the crystal's structure and ground state.", "The gap in r²SCAN is typically 20 to 30% too narrow, by our tests."], "caution": "Some of these results are doubtful; see the notes after them.", "values": {"host_band_gap_eV": 6.18, "stable_charges": [1, -1], "transition_levels": [{"charges": "+1/-1", "above_valence_band_eV": 4.78, "below_conduction_band_eV": 1.4}]}, "structure": {"cell": {"a": 9.278, "b": 5.382, "c": 16.589, "beta": 114.28}, "sites": [["K", "2e", 0, 0.0244, 0.25], ["K", "2f", 0.5, 0.9381, 0.25], ["Zr", "4g", 0.2527, 0.2256, 0.4982], ["H", "4g", 0.2528, 0.4634, 0.2425], ["P", "4g", 0.1627, 0.2733, 0.111], ["P", "4g", 0.3347, 0.2747, 0.8847], ["O", "4g", 0.0126, 0.2408, 0.4098], ["O", "4g", 0.1942, 0.4925, 0.5698], ["O", "4g", 0.2263, 0.0418, 0.0839], ["O", "4g", 0.254, 0.296, 0.7846], ["O", "4g", 0.2548, 0.2913, 0.2142], ["O", "4g", 0.2639, 0.0554, 0.9161], ["O", "4g", 0.3126, 0.4857, 0.4285], ["O", "4g", 0.4874, 0.2223, 0.5865]], "relaxed_in": "r²SCAN", "starting_structure": "a calculated one from the Materials Project"}, "ground_state": {"method": "r²SCAN", "program": "our DFT code", "energy_above_hull_meV_per_atom": 5, "magnetic_order": "none"}, "notes_on_the_results": {"notes": ["Charges from +1 to −1 were calculated, in a supercell of 104 atoms whose images lie 10.7 Å apart. There, at one mean-value k-point, away from Γ, VASP relaxed 13 defect structures with PBEsol, and then, with r²SCAN, the best at each charge that the defect held. A relaxation stops, often at its first step in the second functional, once it is predicted to gain under 4 meV more in the first or 8 meV in the second, and that gain is counted. One that runs out of steps may have up to 50 meV left. The size correction (after Kumagai and Oba) uses a static permittivity of 7.7 to 8.5 by axis. Of three sites it is on the one that is lowest at a charge of +1, by 0.25 and 0.32 eV in PBEsol. Its other charges were started only there, and on another site its levels may differ. Of the eight sites that O has, only three were calculated.", "VASP then ran HSE06 on four of the defect's structures and on the perfect cell, with the atoms held. Those are the states that were stable in r²SCAN or might become so, and the hybrid hasn't tested any other charge. The valence-band top is the perfect cell's highest level, moved by r²SCAN's step from its k-point to the true top, and the gap of 6.2 eV is HSE06's by our DFT code.", "As the Fermi level rises through the gap, the defect's charge goes from +1 to −1. (+1/−1) lies 4.78 eV above the valence-band top and 1.40 eV below the conduction-band bottom. It takes more than one electron at once (negative U), and there the charge 0 lies 1.01 eV higher.", "Counting from the valence-band top, the study from r²SCAN's energies, in the same gap, has (+1/−1) at 4.65 eV.", "At a charge of +1, it has 1 P at 1.62 Å and 1 H at 1.72 Å, where O had 1 H at 1.04 Å and 1 P at 1.57 Å. At a charge of −1, it has 1 H at 0.99 Å, where O had 1 H at 1.04 Å and 1 P at 1.57 Å (of which 1 P is now 2.99 Å away), and lies 1.5 Å off the site, and one H atom has moved 0.8 Å off its site.", "HSE06 often makes so wide a gap too narrow, by a few tenths of an eV or, in the widest, by over 2 eV, so levels may lie further from one edge or both than is given, and one just inside the true gap may be missed."], "on_the_method": {"known_error": "Twenty donors' levels were 0.13 eV from measured ones on average, but the eight deeper than 0.1 eV were 0.3 off and the worst 1.2."}}, "run_times": {"this_property": ["Our DFT code, r²SCAN single point (52 atoms, 12 k-points): 11 s on 16 vCPUs (AMD EPYC).", "Our DFT code, HSE06 single point with band energies (52 atoms, 8 k-points, bands at 3 k-points): 2.7 min on 32 vCPUs (AMD EPYC).", "Our DFT code, r²SCAN single point with band energies (52 atoms, 30 k-points, bands at 4 k-points): 17 s on 16 vCPUs (AMD EPYC).", "Our DFT code, r²SCAN DFPT Γ-point phonons, permittivity and Born charges with their ground state (52 atoms, 12 k-points, further k-points of its own for the field's response): 2.7 min on 16 vCPUs (AMD EPYC).", "pydefect, finite-size charge corrections, 22 runs: 2 to 4 s each on 4 vCPUs, summing to 57 s.", "Its runs, timed or not, include those on the perfect crystal, and the semilocal search for the defect's structures."]}}